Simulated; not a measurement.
{"step": "CHCHCH* → C2H2* + CH*", "face": "IrAl(110)", "about": "Part of a network of reactions for the thermal atomic layer deposition of IrAl on itself. The slab was cut from the crystal at rev-vdW-DF2's lattice (a = 3.006 Å), and is 6.5 Å thick, with its lowest 50% of atoms held and Al and Ir outermost. In rev-vdW-DF2 it had the lowest surface energy, by only 1 to 3%, of 8 endings of 5 low-index faces that aren't polar, each in its smallest cell, at chemical potentials midway between those of the film's equilibria with its two neighbouring solids. In rev-vdW-DF2's tests of this slab with Cl, CO and an adatom, a finer k-mesh than the energies' moved an energy of adsorption by up to 0.04 eV (2.2%), a wider cell (where the site was the same) by 0.02 eV (1.0%), and more held layers by 0.08 eV (4.1%), where the percentages are of those energies' mean size.", "method": "Plane-wave PAW DFT in our DFT code. rev-vdW-DF2 made the structures and vibrations, from starts that learned potentials proposed, and r²SCAN+rVV10, optB88-vdW and RPBE are single points on those structures. optB88-vdW is close kin to rev-vdW-DF2, so their agreement shows little, and RPBE has no dispersion, so it binds large fragments too weakly. A star marks what is adsorbed. Each fragment is alone in its cell on a clean face, where a film that grows is crowded and rough. Energies are electronic, with no zero-point energy unless they say so. The slab is Al32Ir32, with its lowest 32 atoms held, in a cell of 1.02 nm² by 22.5 Å, with a dipole correction. Its k-mesh is 2×2 shifted for structures and 3×3 for energies, which are extrapolated from a Gaussian smearing of 0.2 eV. Each energy had a search for lower electronic states. rev-vdW-DF2's also tested for a magnet, and the other methods have spin only where it found one. Wavenumbers are with the slab held still, so by the reduced mass the stretch of a bond to one of its atoms is too low, by up to about half where that atom is much the lighter. Reactants and products are each at their lowest found, and apart, from runs that aren't among those timed here. Atoms count as bonded within 1.22 times the sum of their covalent radii plus 0.1 Å, and hollows of different stacking aren't told apart.", "search": "The learned potential PET-MAD began 18 scans and 40 guesses with the bonds half made, and refined the lowest, which it also tried at 24 other places. Another learned potential climbed from 32 copies of the lowest tops. DFT tried 3 of the lowest paths, and a lower one may exist. Moves between sites and conformers are taken to be faster than the step. One calculator jumped between all these structures, which is the likely cause of any warning on its trajectory's energy.", "known_errors": ["Against 15 barriers of small molecules on Ru, Rh, Ir and NiAl, derived from measurements (three are those of functionals that match molecular beams, one of them RPBE), the mean absolute error was 0.41 eV (46% of the mean size) in rev-vdW-DF2, 0.50 (55%) in r²SCAN+rVV10, 0.35 (39%) in optB88-vdW and 0.16 (18%) in RPBE. On average rev-vdW-DF2 put the 7 from the gas 0.56 eV (77%) too low, the 5 splittings on the surface 0.29 eV (31%) too low and the 3 recombinations 0.28 eV (22%) too high. In rev-vdW-DF2, 29 differences between them of over 0.2 eV (0.87 on average) were 58% off, and 86% had the right sign. So rev-vdW-DF2 missed our pass mark (0.2 eV and 25%, with differences under 50% off and 85% right in sign). RPBE met it. Trends between faces are barely tested. No measured case had a halogen, a precursor or a large ligand, or was on Mo or a silicide.", "A random 162 steps were searched again on PET-MAD alone, about three times as hard and from another seed. In rev-vdW-DF2 its top was over 0.1 eV lower (about 14% of a typical barrier) in 24, and that much higher in 11. Only 10 of the lower ones were converged saddles that lead to the products, and those were at most 0.5 eV lower.", "As a test of the program alone, VASP made r²SCAN+rVV10 single points on the same structures for 1099 steps of smaller fragments without spin. Its barriers differed from our DFT code's by a mean 0.004 eV (0.6% of their mean size), and by at most 0.03."], "outcome": "The top is a saddle that was converged on DFT's forces, with a negative curvature along its mode. DFT relaxations from its two sides gave the structures before and after it. Those could stop at 0.05 eV/Å, so either may be a shelf and no true minimum.", "top_above_the_reactants_eV": {"rev-vdW-DF2": 1.34, "r²SCAN+rVV10": 1.31, "optB88-vdW": 1.47, "RPBE": 1.5, "range": "0.19 eV, 14% of their mean size (0.16 eV without RPBE)"}, "reaction_energy_eV": {"rev-vdW-DF2": 0.21, "r²SCAN+rVV10": 0.02, "optB88-vdW": 0.35, "RPBE": 0.33, "range": "0.33 eV, 145% of their mean size (0.33 eV without RPBE)", "signs": "too near zero to tell"}, "rates": {"about": "By transition-state theory, at kT/h over the highest in free energy of the top and the two sides, with no tunnelling, diffusion or count of equivalent paths. Where two fragments meet, a constant is per site, and is to be multiplied by both coverages. The adsorbate's atoms vibrate harmonically on a rigid slab, with imaginary modes and those under 50 cm⁻¹ raised to that, which understates the entropy of what is loosely bound.", "°C": [200, 300, 400], "forward": {"rev-vdW-DF2_zero_point_change_to_the_top_eV": -0.1, "rev-vdW-DF2_prefactor_over_the_top_at_300_°C_per_s": "2.7e+12", "log10_rate_constant_per_s": {"rev-vdW-DF2": [-0.8, 1.5, 3.2], "r²SCAN+rVV10": [-0.5, 1.8, 3.4], "optB88-vdW": [-2.3, 0.4, 2.2], "RPBE": [-2.6, 0.1, 2.0], "range": [2.1, 1.7, 1.4], "range_without_RPBE": [1.8, 1.4, 1.2]}}, "backward": {"rev-vdW-DF2_zero_point_change_to_the_top_eV": -0.01, "rev-vdW-DF2_prefactor_over_the_top_at_300_°C_per_s": "2.8e+12", "log10_rate_constant_per_s": {"rev-vdW-DF2": [0.5, 2.6, 4.1], "r²SCAN+rVV10": [-1.2, 1.2, 2.9], "optB88-vdW": [0.6, 2.7, 4.1], "RPBE": [0.0, 2.2, 3.7], "range": [1.8, 1.5, 1.2], "range_without_RPBE": [1.8, 1.5, 1.2]}}}, "in_rev-vdW-DF2": {"apart": {"CHCHCH*": "C to 1 Ir (×2)", "CH*": "C to 2 Ir", "C2H2*": "C to 2 Al and 1 Ir (×2)"}, "along_the_path": {"before": {"eV_against_the_top_on_the_structures_mesh": -0.38, "parting_C3–C5_Å": 1.52, "bonded": "C to 1 Al and 2 Ir; C to 1 Al and 1 Ir; C to 2 Al and 1 Ir"}, "top": {"eV_against_the_top_on_the_structures_mesh": 0.0, "parting_C3–C5_Å": 2.13, "bonded": "C to 2 Ir; C to 1 Al and 1 Ir; C to 1 Al and 2 Ir"}, "after": {"eV_against_the_top_on_the_structures_mesh": -0.69, "parting_C3–C5_Å": 3.44, "bonded": "C to 1 Al and 1 Ir (×2); C to 1 Al and 2 Ir"}}, "at_the_top": {"bonds_to_the_slab_Å": {"C1–Ir(s)": [2.06, 2.33], "C3–Al(s)": [2.09], "C3–Ir(s)": [2.24], "C5–Al(s)": [2.0], "C5–Ir(s)": [2.06, 2.21]}, "own_bonds_Å": {"C1–H2": 1.1, "C1–C3": 1.41, "C3–H4": 1.09, "C5–H6": 1.09}, "bader_charge_e": -1.17, "bader_charges_e": {"C1": -0.25, "H2": 0.06, "C3": -0.46, "H4": 0.06, "C5": -0.67, "H6": 0.08}, "work_function_eV": {"clean": 5.22, "with_it": 4.63}, "d_band_centre_of_the_bonded_atoms_when_clean_eV": -1.69, "largest_move_of_a_slab_atom_Å": 0.32, "wavenumbers_cm-1": "145i 216 266 320 431 484 556 595 738 780 891 913 1006 1143 1193 2983 3055 3072", "structure_Å": "C1 0.00 0.00 1.50; H2 0.57 -0.31 2.38; C3 -1.40 -0.14 1.51; H4 -1.96 -0.52 2.37; C5 -2.81 1.42 1.16; H6 -2.92 1.59 2.23; Ir(s) 0.98 0.77 -0.14; Ir(s) -0.73 -1.53 -0.10; Al(s) -1.58 0.87 -0.31; Ir(s) -2.59 3.20 -0.13; Ir(s) -4.30 0.92 -0.17"}}, "run_times": ["a search for a fragment's poses with the learned potential PET-MAD (70 atoms): 610 s on 16 vCPUs (Intel Xeon).", "a search for a step's saddles with the learned potential PET-MAD (70 atoms): 525 s on 16 vCPUs (AMD EPYC).", "rev-vdW-DF2 search for a saddle and its ends in our DFT code, with the learned potential PET-MAD choosing the steps, 2 runs (70 atoms): 335 to 476 s each on 16 vCPUs (AMD EPYC, Intel Xeon).", "rev-vdW-DF2 relaxation of a slab in our DFT code (64 atoms): 18 s on 16 vCPUs (AMD EPYC).", "rev-vdW-DF2 single point on a slab in our DFT code, with a search for lower electronic states, 3 runs (64 to 70 atoms): 18 to 173 s each on 16 vCPUs (AMD EPYC).", "r²SCAN+rVV10 single point on a slab in our DFT code, with a search for lower electronic states, 2 runs (64 to 70 atoms): 67 to 94 s each on 16 vCPUs (AMD EPYC).", "optB88-vdW single point on a slab in our DFT code, with a search for lower electronic states, 2 runs (64 to 70 atoms): 24 to 36 s each on 16 vCPUs (AMD EPYC).", "RPBE single point on a slab in our DFT code, with a search for lower electronic states, 2 runs (64 to 70 atoms): 18 to 30 s each on 16 vCPUs (AMD EPYC).", "searches for saddles and their ends with a learned potential, and not DFT (70 atoms): 5 s on one shared H100.", "rev-vdW-DF2 force constants of an adsorbate by finite differences in our DFT code (70 atoms): 325 s on 16 vCPUs (AMD EPYC)."]}